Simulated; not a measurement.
{"formula": "Sc8FeCo2", "space_group": "C2/m", "property": "electric field gradients and quadrupole couplings", "method": {"name": "r²SCAN", "program": "dft", "known_error": "In our tests on 74 crystals, none a known magnet or with a U, 83 quadrupole couplings lay typically 10% from the measured ones, but small ones can be far off, and in four salts with nearly degenerate d orbitals Fe's Mössbauer splittings were mostly 1.6 to 3 times too large."}, "notes": ["The gradients are for atoms at rest. Vzz is the tensor's principal value of largest size. A coupling is the size of eQVzz/h, for the isotope's tabulated quadrupole moment Q (Stone, IAEA, INDC(NDS)-0833, 2021). A site's number counts its element's sites in the structure's order.", "The gradients are those of the magnetic state, whose order, uneven filling of the orbitals or slight distortion can give a site a gradient or an asymmetry that the structure's symmetry forbids. Where it makes a site's atoms differ, the largest is given. An NQR line leaves out the hyperfine field of that order, which would split it.", "The remaining notes are on the crystal's structure and ground state.", "r²SCAN puts the magnetic metals Cr, Fe and Co too low in energy beside many of their compounds, so one that has been made can seem unstable, most of all where that element is among its competing phases.", "r²SCAN can give a metal moments that are too large, or that the real one lacks, and can choose the wrong order."], "caution": "Some of these results are doubtful; see the notes after them.", "values": {"sites": {"Sc1": {"Vzz_1e21_V_per_m2": 3.09, "asymmetry": 0.59, "Vzz_axis": "at 86° to its shortest bond (to Fe)", "isotope": "45Sc", "quadrupole_coupling_size_MHz": 16.4, "highest_NQR_line_MHz": 3.39}, "Sc2": {"Vzz_1e21_V_per_m2": 1.22, "asymmetry": 0.82, "Vzz_axis": "along b", "isotope": "45Sc", "quadrupole_coupling_size_MHz": 6.52, "highest_NQR_line_MHz": 1.3}, "Sc3": {"Vzz_1e21_V_per_m2": 1.27, "asymmetry": 0.28, "Vzz_axis": "along c (towards a neighbouring Co)", "isotope": "45Sc", "quadrupole_coupling_size_MHz": 6.73, "highest_NQR_line_MHz": 1.43}, "Sc4": {"Vzz_1e21_V_per_m2": 2.15, "asymmetry": 0.39, "Vzz_axis": "at 67° to its shortest bond (to Co)", "isotope": "45Sc", "quadrupole_coupling_size_MHz": 11.4, "highest_NQR_line_MHz": 2.41}, "Fe": {"Vzz_1e21_V_per_m2": 1.89, "asymmetry": 0.37}, "Co": {"Vzz_1e21_V_per_m2": -4.73, "asymmetry": 0.99, "isotope": "59Co", "quadrupole_coupling_size_MHz": 48.0, "highest_NQR_line_MHz": 9.21}}}, "structure": {"cell": {"a": 15.571, "b": 4.626, "c": 6.214, "beta": 108.88}, "sites": [["Sc", "4i", 0.0971, 0, 0.4511], ["Sc", "4i", 0.1699, 0, 0.9691], ["Sc", "4i", 0.3025, 0, 0.6898], ["Sc", "4i", 0.4679, 0, 0.2052], ["Fe", "2a", 0, 0, 0], ["Co", "4i", 0.3191, 0, 0.3132]], "relaxed_in": "r²SCAN", "starting_structure": "a calculated one from the Alexandria database"}, "ground_state": {"method": "r²SCAN", "program": "dft", "energy_above_hull_meV_per_atom": 88, "magnetic_order": "antiferromagnetic", "kind_of_order_is_decided_in_this_method": false}, "notes_on_the_results": {"notes": ["At Fe and Co, a coarser mesh of k-points may change the gradient by up to a quarter, or by 0.04 × 10²¹ V/m² where it is small.", "Where the asymmetry is near 1, Vzz's sign and axis say little.", "The remaining notes are on the crystal's structure and ground state.", "The magnetic order is undecided, since the lowest states are too close to rank with confidence."]}, "run_times": {"this_property": ["r²SCAN single point with electric field gradients (22 atoms, 540 k-points, spin-polarised): 49 min on 32 vCPUs (AMD EPYC).", "r²SCAN single point with electric field gradients, 5 runs (22 atoms, spin-polarised): from 1.8 min to 22 min (both of those: 225 k-points) on 16 vCPUs (AMD EPYC), summing to 54 min.", "Together these used 40 vCPU-hours."]}}